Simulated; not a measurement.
{"formula": "Cs2RbLuF6", "space_group": "Fm-3m", "property": "effective masses", "method": {"name": "r²SCAN without spin–orbit coupling or phonons, as the bare bands' conductivity masses, averaged over each edge's carriers at 300 K", "program": "The DFT code and BoltzTraP2 26.3.1", "known_error": "We have no test on bands as narrow as its holes', whose masses depend strongly on the functional, and whose real carriers often hop as small polarons, while in our tests the electrons' masses of 12 semiconductors were 8% off HSE06's."}, "notes": ["The distance to the next band is the least at one k-point, among the states within 0.1 eV of the edge.", "Spin–orbit coupling on its heavy atoms can change the masses markedly.", "r²SCAN puts lutetium's filled 4f level too high, so it may form the valence top here or mix into it, where a real crystal's doesn't.", "Values are capped at 50 mₑ. A heavier mass is only rough, and the interpolation's noise can make it far too light.", "The remaining notes are on the crystal's structure and ground state.", "r²SCAN puts Lu's filled 4f levels above fluorine's 2p band, so a fluoride's gap can be too narrow in r²SCAN. In our tests two Lu fluorides' gaps lay 1.2 to 1.3 eV under those with Y in place of Lu, against 0.2 to 0.3 in HSE06.", "The gap of a halide in r²SCAN is typically 25 to 35% too narrow, by our tests."], "caution": "The crystal's structure or ground state is in some doubt; see the notes after the results.", "values": {"electron_mass_mₑ": 0.48, "electron_density_of_states_mass_mₑ": 0.47, "effective_density_of_conduction_states_at_300_K_per_cm3": 8.1e+18, "conduction_bottom_at": "Γ", "distance_to_the_next_conduction_band_eV": 1.22, "hole_mass_mₑ": 27, "hole_density_of_states_mass_mₑ": "over 50", "valence_top_at": "Γ", "distance_to_the_next_valence_band_eV": 0.0}, "structure": {"cell": {"a": 9.575}, "sites": [["Cs", "8c", 0.25, 0.25, 0.25], ["Rb", "4a", 0, 0, 0], ["Lu", "4b", 0.5, 0.5, 0.5], ["F", "24e", 0.278, 0, 0]], "relaxed_in": "r²SCAN", "starting_structure": "a calculated one from the Open Quantum Materials Database"}, "ground_state": {"method": "r²SCAN", "program": "dft", "energy_above_hull_meV_per_atom": 7, "magnetic_order": "none"}, "notes_on_the_results": {"notes": ["Holes, whose edge lies at Γ: 26.9 mₑ in all directions. Their density-of-states mass, with all bands and valleys, is 57 mₑ. Three bands meet at the edge, to within 5 meV.", "The remaining notes are on the crystal's structure and ground state.", "The crystal lies 7 meV per atom above another structure of this formula, one from our own calculations in space group R-3."]}, "run_times": {"this_property": ["r²SCAN single point with band energies, 5 runs (10 atoms, 4×4×4 k-mesh): from 4 s (bands at 1 k-point) to 26 s (bands at 84 k-points) on 4 vCPUs (Intel Xeon), summing to 56 s.", "r²SCAN single point with band energies, 2 runs (10 atoms, 4×4×4 k-mesh, bands at 320 k-points): 16 to 25 s each on 16 vCPUs (Intel Xeon).", "BoltzTraP2, band interpolation and Boltzmann transport (10 atoms, 8 bands, 106 irreducible k-points): 10 s on 4 vCPUs (AMD EPYC).", "Together these used 15 vCPU-minutes."]}}